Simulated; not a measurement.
{"formula": "BaCaGa2Si2", "space_group": "P6_3/mmc", "property": "electric field gradients and quadrupole couplings", "method": {"name": "r²SCAN", "program": "dft", "known_error": "In our tests on 74 crystals, 83 quadrupole couplings of various elements lay typically 10% from the measured ones, and within 25% four times in five, though small ones can be far off."}, "notes": ["The gradients are for atoms at rest. Vzz is the tensor's principal value of largest size. A coupling is the size of eQVzz/h, for the isotope's tabulated quadrupole moment Q (Stone, IAEA, INDC(NDS)-0833, 2021)."], "caution": "Some of these results are doubtful; see the notes after them.", "values": {"sites": {"Ba": {"Vzz_1e21_V_per_m2": -2.49, "asymmetry": 0.0, "isotope": "137Ba", "quadrupole_coupling_size_MHz": 14.2, "highest_NQR_line_MHz": 7.1}, "Ca": {"Vzz_1e21_V_per_m2": 0.7, "asymmetry": 0.0, "isotope": "43Ca", "quadrupole_coupling_size_MHz": 0.69, "highest_NQR_line_MHz": 0.148}, "Ga": {"Vzz_1e21_V_per_m2": 1.65, "asymmetry": 0.0, "Vzz_axis": "along c", "isotope": "69Ga", "quadrupole_coupling_size_MHz": 6.83, "highest_NQR_line_MHz": 3.41}, "Si": {"Vzz_1e21_V_per_m2": -0.96, "asymmetry": 0.0}}}, "structure": {"cell": {"a": 4.158, "c": 19.304}, "sites": [["Ba", "2b", 0, 0, 0.25], ["Ca", "2a", 0, 0, 0], ["Ga", "4f", "1/3", "2/3", 0.1216], ["Si", "4f", "1/3", "2/3", 0.6089]], "relaxed_in": "r²SCAN", "starting_structure": "a calculated one from the Open Quantum Materials Database"}, "ground_state": {"method": "r²SCAN", "program": "dft", "energy_above_hull_meV_per_atom": 5, "magnetic_order": "none"}, "notes_on_the_results": {"notes": ["At Ga, a coarser mesh of k-points changes the gradient by 9%.", "By Löwdin's projections, Ga's p orbital along the axis of Vzz holds 0.89 electrons, and the two across it 0.74 each on average. These counts move charge from anions to cations, so they compare only between sites with like neighbours, and to about 0.03 electron. In our tests an imbalance of under 0.2 electron followed the gradient poorly.", "At Ba, Ca and Si, a coarser mesh of k-points may change the gradient by up to a quarter, or by 0.04 × 10²¹ V/m² where it is small."]}, "run_times": {"this_property": ["r²SCAN single point with electric field gradients (12 atoms, 900 k-points): 13 s on 16 vCPUs (Intel Xeon).", "r²SCAN single point with electric field gradients (12 atoms, 432 k-points): 18 s on 4 vCPUs (Intel Xeon).", "r²SCAN single point (12 atoms, 432 k-points): 31 s on 4 vCPUs (Intel Xeon).", "Together these used 6.7 vCPU-minutes."]}}